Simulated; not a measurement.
{"formula": "Ca7NbSi4O17F", "space_group": "Pc", "property": "surface energy and band edges", "of": {"face": "(1 1 -1)", "terminations": ["half a plane of O, with Ca at 0.13 Å beneath it as cut", "half a plane of O, with Ca at 0.26 Å beneath it as cut"]}, "method": {"name": "r²SCAN on a slab, with HSE06 for the band edges that are marked so", "program": "dft", "known_error": "In our tests on ten faces, ionisation energies were on average 0.4 eV off in HSE06 and 0.8 in r²SCAN, and up to 1.1 and 1.7 too low (MgO), and seven faces' affinities 0.3 and 0.4 eV off on average, and up to 0.9 and 1.2; the surface energy is untested."}, "notes": ["The cut parts groups that share a corner in the crystal, and leaves the bridging O on only one of them. Such a face may bond again in a way that wasn't found, and lie much lower.", "The band edges are the crystal's own, and leave out the face's states in the gap, which either side may hold.", "The cut leaves half of one plane on each side, and a face that ends in a whole plane can have very different values.", "The cut breaks 12.5 Ca–O (2.27 to 2.79 Å), 1.5 Ca–F (2.31 to 2.38 Å), 1.5 Si–O (1.65 to 1.66 Å) and 0.7 Nb–O (2.13 Å) bonds per nm², for the two new faces together.", "The slab's two sides differ, so its energy and stress are their means, and any pair of numbers is in the order of the terminations.", "The slab is bare and stoichiometric. A learned potential (PET-OMat) chose its cut and starting positions, from which r²SCAN relaxed it, with its middle held. A reconstruction may have been missed.", "The remaining notes are on the crystal's structure and ground state.", "In a wide-gap oxide of Ti, V, Nb, Ta, Mo or W, the gap in r²SCAN is typically 0 to 15% below the measured edge of absorption, by our tests."], "structure": {"cell": {"a": 7.382, "b": 10.436, "c": 10.824, "beta": 109.7}, "sites": [["Ca", "2a", 0, 0.1197, 0], ["Ca", "2a", 0.1358, 0.3345, 0.7345], ["Ca", "2a", 0.2054, 0.1479, 0.3773], ["Ca", "2a", 0.3299, 0.3643, 0.152], ["Ca", "2a", 0.5132, 0.1294, 0.9783], ["Ca", "2a", 0.647, 0.3466, 0.7478], ["Ca", "2a", 0.7135, 0.1677, 0.3908], ["Nb", "2a", 0.8258, 0.3603, 0.1271], ["Si", "2a", 0.0321, 0.4321, 0.4495], ["Si", "2a", 0.3347, 0.0535, 0.6924], ["Si", "2a", 0.4492, 0.4458, 0.4323], ["Si", "2a", 0.8959, 0.0581, 0.7018], ["O", "2a", 0.0158, 0.2805, 0.4687], ["O", "2a", 0.0565, 0.2629, 0.1862], ["O", "2a", 0.1131, 0.0306, 0.6942], ["O", "2a", 0.2602, 0.4733, 0.4776], ["O", "2a", 0.3155, 0.002, 0.5481], ["O", "2a", 0.3912, 0.2021, 0.727], ["O", "2a", 0.4181, 0.4694, 0.8011], ["O", "2a", 0.4561, 0.0348, 0.3138], ["O", "2a", 0.4541, 0.2974, 0.3941], ["O", "2a", 0.6244, 0.4877, 0.5627], ["O", "2a", 0.6418, 0.271, 0.1788], ["O", "2a", 0.7518, 0.2797, 0.9635], ["O", "2a", 0.7622, 0.0058, 0.5608], ["O", "2a", 0.8745, 0.2091, 0.7253], ["O", "2a", 0.9067, 0.4871, 0.3052], ["O", "2a", 0.9031, 0.0236, 0.3302], ["O", "2a", 1.0053, 0.4953, 0.0756], ["F", "2a", 0.233, 0.2528, 0.9564]], "relaxed_in": "r²SCAN", "starting_structure": "a measured one from the Crystallography Open Database", "slab": {"atoms": 180, "thickness_A": 17.3, "surface_cell": {"a": 10.85, "b": 12.78, "gamma": 78.5}}}, "values": {"mean_surface_energy_J_per_m2": 1.01, "ionisation_energy_eV": [6.27, 6.27], "electron_affinity_eV": [1.89, 1.89], "ionisation_energy_hse06_eV": [7.04, 7.04], "electron_affinity_hse06_eV": [1.45, 1.45], "filled_surface_states_above_valence_top_eV": 0.97, "mean_tensile_surface_stress_averaged_over_directions_N_per_m": 1.0, "outer_atoms_move_out_from_slab_middle_A": [{"O": -0.1}, {"O": -0.22}]}, "ground_state": {"method": "r²SCAN", "program": "dft", "energy_above_hull_meV_per_atom": 0, "magnetic_order": "none"}, "run_times": {"this_property": ["The learned potential PET-OMat, first guess at the structure, which DFT may not use (60 atoms): 22 s on 4 vCPUs (Intel Xeon).", "The learned potential PET-OMat, screening and relaxations of candidate slabs, 6 runs: from 10 s (at most 128 atoms) to 24 min (at most 200 atoms, 6 faces) on 16 vCPUs, summing to 65 min.", "r²SCAN single point, 23 runs: from 18 s (60 atoms, 14 k-points) to 18 min (180 atoms, 32 k-points, cell with vacuum) on 16 vCPUs (AMD EPYC), summing to 79 min.", "r²SCAN single point, 2 runs (300 atoms, 18 k-points, cell with vacuum): 14 to 16 min each on 32 vCPUs.", "r²SCAN relaxation in a fixed cell, 4 runs (cell with vacuum): from 44 s (60 atoms, 6 k-points, 9 steps) to 2.5 min (180 atoms, 4 k-points, 6 steps) on 16 vCPUs (AMD EPYC), summing to 6.5 min.", "r²SCAN single point with band energies, 3 runs: from 16 s (60 atoms, 12 k-points, bands at 1 k-point) to 6.2 min (180 atoms, 4 k-points, bands at 14 k-points, cell with vacuum) on 16 vCPUs (AMD EPYC), summing to 9.4 min.", "r²SCAN single point with band energies (60 atoms, 6 k-points, bands at 1 k-point): 34 s on 4 vCPUs (AMD EPYC).", "HSE06 single point with band energies (60 atoms, 6 k-points, bands at 3 k-points): 79 s on 16 vCPUs (AMD EPYC).", "HSE06 single point, 2 runs (cell with vacuum): 91 s (60 atoms, 4 k-points) and 2.6 min (120 atoms, 2 k-points) on 16 vCPUs (AMD EPYC).", "Together these used 60 vCPU-hours.", "These runs were for 7 cuts of its faces together."]}}